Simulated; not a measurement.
{"property": "core-level binding energies and their shifts (XPS)", "surface": "amorphous Al₂O₃ with 7.2 OH per nm²", "species": "Hf(OiPr)4 (tetraisopropoxohafnium), adsorbed whole. 1 of its O is bonded to 1 Al of the surface; its Hf is bonded to 3 O of the surface.", "structure_from": "r²SCAN+rVV10 in our DFT code relaxed it, after a search with a learned potential. It's the lowest structure found in which the adsorbate stays whole, and its reactions, which may lead lower, weren't searched for. In that functional it lies at -2.72 eV from the clean slab and the free adsorbate.", "series": ["Core levels after adsorption of compounds of Hf on amorphous Al₂O₃ with 7.2 OH per nm², changing the ligands", "Core levels after adsorption of Hf(OiPr)4 on hydroxylated amorphous oxides, changing the oxide"], "slab": "The slab was cut from a glass that the learned potential PET-MAD-S 1.6 quenched from the melt, and that r²SCAN+rVV10 relaxed to zero stress. Its lower part is held, and carries three split water molecules. That potential placed the water, and annealed the slab, and r²SCAN+rVV10 then chose among several forms. The cell holds 2 copies of that patch, and the counts and areas in its description are for one. Here its cell has 72 Al, 126 O, 56 H, Hf and 12 C in all, on 2.22 nm², which makes 0.45 of the added species per nm². This is one patch of 1.1 nm² of one glass, whose sites differ from each other and from other patches'. The clean face is metastable, as a rearranged form of a slab of 111 atoms lies about 1.0 eV lower in r²SCAN+rVV10.", "definition": "A binding energy is the energy that takes one electron out of that atom's core shell, with the other electrons relaxed and the nuclei held, as in the main line of an X-ray photoelectron spectrum (XPS). It counts from the clean face's vacuum level, with the substrate's own lines held where they are on the clean face, as spectra are aligned in practice. A measured spectrum counts from the sample's Fermi level, and so lies several eV lower, so it's the distances between the lines here, the substrate's included, that compare with one. A shift is this line less the other, so that a positive one is a higher binding energy. Its initial-state part is the change in the depth of the shell's Kohn–Sham level without a hole, and its final-state part is the rest, which is negative where the hole is better screened. Satellites, multiplets and vibrations are left out.", "method": "Plane-wave PAW DFT in VASP 6.6.1, in r²SCAN, HSE06 and PBEsol, all on that one structure, with a cutoff of 450 eV, real-space projectors, Gaussian smearing of 0.05 eV, the Γ point, and the Coulomb kernel cut off across the vacuum. The PAW files are Al_GW, O, H, Hf_sv_GW and C. Each energy is the difference of two self-consistent total energies, with and without the hole (ΔSCF). The hole is spherical and has no spin, and the rest of the core is frozen. The runs have no spin. The electron leaves the slab. Our own classical correction turns the thin slab, with a hole in every cell, into a thick solid with one hole. It treats the hole as a charge in a layered dielectric (after Komsa and Pasquarello, Phys. Rev. Lett. 110, 095505, 2013), whose permittivity is the slab's own answer to a field in r²SCAN. With a hole the bands' fillings are held, with few or no empty bands, so VASP's warnings of too few bands and of their order are expected. The energy is minimised until a step gains under 3 meV, or for at most 16 steps (twice, if those still gain over 30), in PBEsol from the ground state's orbitals, and then in each other functional from the last one's. That aims at the state which grows out of the ground state, though where the hole pulls an empty level down, electrons can drift into it. Charges are Bader's, from critic2, and count the hole's own. They're only a rough guide to a shift, since a hole makes its atom's basin swell, and the border between two atoms of one element moves easily. So a species' gain of Bader electrons overstates what the hole draws from the slab, most of all where its atom is bonded to the surface. A bond here is a distance within about 0.4 Å of the sum of two covalent radii.", "scale": "The calculation gives only differences, so each functional is made to match one measured line of each element, which no shift depends on: Hf 4f7/2 at 14.2 eV from the Fermi level in hafnium (as given by the X-Ray Data Booklet), with HSE06 made to match r²SCAN on HfCl4 gas instead; O 1s at 539.9 eV in H2O gas (as given by Ozaki et al., 2016); C 1s at 290.84 eV in CH4 gas (as given by Wang and Chong, 2025); Al 2p3/2 at 72.7 eV from the Fermi level in aluminium (as given by Preobrajenski et al., 2021), with HSE06 made to match r²SCAN on AlCl3 gas instead. ", "known_errors": "Our lab check was on OH, water and small molecules on oxides, half of them on TiO₂. r²SCAN missed 14 measured shifts between two lines of one element in one sample by 0.30 eV on average, or 11% of their mean size (HSE06 by 0.31 eV and PBEsol by 0.29 eV), and by 1.1 at most, and had the right sign in 14 of the 14 of 0.2 eV or more. It missed 4 distances between lines of unlike elements by 0.34 eV on average, or 0.16% (HSE06 by 0.26 eV and PBEsol by 0.53 eV), and by 0.5 at most. That met our own marks. It had no case like this one, with such a species on this sort of substrate, so these values' errors may be larger. A transition metal's own line in a compound is less sure: r²SCAN missed 6 measured shifts of Ti, Cr, Fe and Co between gases by 0.45 eV on average, or 18% (HSE06 by 0.30 eV). The scale of Hf and Al is set in a metallic crystal, and carries over to other materials less well. On such scales r²SCAN's binding energies of gases were off from measurements by -0.1 to +0.1 eV for Sn, -1.2 to -0.3 eV for Ti, -1.1 to -0.3 eV for Cr, +0.3 to +0.4 eV for Fe and +0.2 to +0.9 eV for Co (at most 0.3%), and no other element was tested. A distance between such a line and another element's has that error too, and shifts between like compounds should be surer. On the molecules by which we chose the PAW files, r²SCAN's shifts differed on average from those of all-electron PySCF, whose whole core relaxes, by 0.04 eV for Hf (2%; 3 molecules; 0.25 eV in the final-state part alone), 0.03 eV for O (2%; 8 molecules; 0.05 eV in the final-state part alone), 0.05 eV for C (1%; 10 molecules; 0.03 eV in the final-state part alone) and 0.15 eV for Al (6%; 6 molecules; 0.09 eV in the final-state part alone). In tests on a few insulators and semiconductors, a line moved by 0.03 eV on average and 0.16 at most with the holes twice as far apart, at the same coverage (21 holes, in PBEsol); by 0.03 eV on average and 0.10 at most with a thicker slab (9 holes, in PBEsol); by 0.01 eV on average and 0.08 at most with a finer k-mesh (15 holes, in PBEsol); by 0.03 eV on average and 0.13 at most with a cutoff of 600 eV and exact projectors (9 holes, in r²SCAN). Between our thin slabs of one compound, the distance of the substrate's own lines from each other varies by up to about 0.4 eV (0.7 in SrTiO₃). No shift of a surface species from a free molecule was checked against measurements, and such a one also has the error of the face's vacuum level. The lines are for this coverage, and include the field of the species in the other cells. In three PBEsol tests outside metals, a quarter of the coverage moved a line by 0.14 to 0.37 eV, or 14 to 27% of the species' change to the vacuum level. A line also depends on its structure: bonds 0.02 Å shorter moved one molecule's Hf 4f by 0.22 eV.", "substrate": {"about": "Its own lines are of a hole on one atom near the clean slab's middle, which is only 5 Å under its outermost atoms, moved by their initial-state shifts to the mean of that element's atoms there.", "binding_energy_eV": {"Al 2p3/2": {"r²SCAN": 79.2, "HSE06": 79.16, "PBEsol": 78.93}, "O 1s": {"r²SCAN": 536.03, "HSE06": 535.99, "PBEsol": 536.04}}, "standard_deviation_of_those_atoms'_levels_in_r²SCAN_eV": {"Al": 0.38, "O": 0.44}, "electronic_permittivity_in_the_slab's_middle_in_r²SCAN": 2.8, "change_of_the_vacuum_level_from_the_clean_face's_in_r²SCAN_eV": -0.22}, "lines": [{"line": "Hf 4f7/2", "atom": "Hf1", "which_is": "Hf in Hf(OiPr)4, bonded to 4 O, and to 3 O of the surface", "atoms_like_it_with_itself": 1, "bond_lengths_ang": {"O": [1.93, 1.96, 1.99, 2.25], "surface O": [2.39, 2.39, 2.81]}, "height_over_the_clean_face's_outermost_heavy_atom_ang": 0.5, "binding_energy_eV": {"r²SCAN": 21.25, "HSE06": 21.29, "PBEsol": 20.85}, "shifts": [{"from": "free Hf(OiPr)4's Hf bonded to 4 O", "eV": {"r²SCAN": 0.04, "HSE06": 0.06, "PBEsol": -0.05}, "initial-state_part_in_r²SCAN_eV": 0.81, "final-state_part_in_r²SCAN_eV": -0.77}], "in_r²SCAN": {"bader_charge_without_and_with_the_hole_e": [2.64, 2.77], "species'_gain_of_bader_electrons_with_the_hole": 0.19, "correction_for_the_hole's_images_already_included_eV": 1.92}}, {"line": "O 1s", "atom": "O2", "which_is": "O in Hf(OiPr)4, bonded to C and Hf, and to Al of the surface", "atoms_like_it_with_itself": 1, "bond_lengths_ang": {"C": [1.43], "Hf": [2.25], "surface Al": [1.84]}, "height_over_the_clean_face's_outermost_heavy_atom_ang": 0.0, "binding_energy_eV": {"r²SCAN": 536.28, "HSE06": 536.28, "PBEsol": 536.35}, "shifts": [{"from": "the substrate's own line", "eV": {"r²SCAN": 0.25, "HSE06": 0.29, "PBEsol": 0.31}, "initial-state_part_in_r²SCAN_eV": 0.18, "final-state_part_in_r²SCAN_eV": 0.07}, {"from": "free Hf(OiPr)4's O bonded to C and Hf", "eV": {"r²SCAN": -0.12, "HSE06": -0.1, "PBEsol": -0.16}, "initial-state_part_in_r²SCAN_eV": 0.38, "final-state_part_in_r²SCAN_eV": -0.5}], "in_r²SCAN": {"bader_charge_without_and_with_the_hole_e": [-1.36, -0.78], "species'_gain_of_bader_electrons_with_the_hole": 0.12, "correction_for_the_hole's_images_already_included_eV": 1.86}}, {"line": "C 1s", "atom": "C3", "which_is": "C in Hf(OiPr)4, bonded to H, O and 2 C", "atoms_like_it_with_itself": 4, "bond_lengths_ang": {"H": [1.1], "O": [1.41], "C": [1.52, 1.52]}, "height_over_the_clean_face's_outermost_heavy_atom_ang": 0.6, "binding_energy_eV": {"r²SCAN": 290.97, "HSE06": 291.03, "PBEsol": 290.98}, "shifts": [{"from": "free Hf(OiPr)4's C bonded to H, O and 2 C", "eV": {"r²SCAN": -0.81, "HSE06": -0.81, "PBEsol": -0.84}, "initial-state_part_in_r²SCAN_eV": 0.01, "final-state_part_in_r²SCAN_eV": -0.82}], "in_r²SCAN": {"bader_charge_without_and_with_the_hole_e": [0.6, -0.51], "species'_gain_of_bader_electrons_with_the_hole": 0.07, "range_of_the_like_atoms'_initial-state_shifts_from_this_one_eV": [-0.19, 0.38], "correction_for_the_hole's_images_already_included_eV": 1.9}}, {"line": "O 1s", "atom": "O4", "which_is": "O in Hf(OiPr)4, bonded to C and Hf", "atoms_like_it_with_itself": 2, "bond_lengths_ang": {"C": [1.41], "Hf": [1.99]}, "height_over_the_clean_face's_outermost_heavy_atom_ang": 1.3, "binding_energy_eV": {"r²SCAN": 535.27, "HSE06": 535.24, "PBEsol": 535.41}, "shifts": [{"from": "the substrate's own line", "eV": {"r²SCAN": -0.76, "HSE06": -0.75, "PBEsol": -0.63}, "initial-state_part_in_r²SCAN_eV": -0.61, "final-state_part_in_r²SCAN_eV": -0.15}, {"from": "free Hf(OiPr)4's O bonded to C and Hf", "eV": {"r²SCAN": -1.14, "HSE06": -1.15, "PBEsol": -1.13}, "initial-state_part_in_r²SCAN_eV": -0.43, "final-state_part_in_r²SCAN_eV": -0.71}], "in_r²SCAN": {"bader_charge_without_and_with_the_hole_e": [-1.21, -0.71], "species'_gain_of_bader_electrons_with_the_hole": 0.11, "range_of_the_like_atoms'_initial-state_shifts_from_this_one_eV": [0.0, 0.19], "correction_for_the_hole's_images_already_included_eV": 1.95}}, {"line": "O 1s", "atom": "O5", "which_is": "O in Hf(OiPr)4, bonded to C and Hf", "atoms_like_it_with_itself": 1, "bond_lengths_ang": {"C": [1.4], "Hf": [1.93]}, "height_over_the_clean_face's_outermost_heavy_atom_ang": 2.3, "binding_energy_eV": {"r²SCAN": 535.88, "HSE06": 535.83, "PBEsol": 536.0}, "shifts": [{"from": "the substrate's own line", "eV": {"r²SCAN": -0.15, "HSE06": -0.16, "PBEsol": -0.04}, "initial-state_part_in_r²SCAN_eV": -0.05, "final-state_part_in_r²SCAN_eV": -0.1}, {"from": "free Hf(OiPr)4's O bonded to C and Hf", "eV": {"r²SCAN": -0.5, "HSE06": -0.53, "PBEsol": -0.5}, "initial-state_part_in_r²SCAN_eV": 0.17, "final-state_part_in_r²SCAN_eV": -0.67}], "in_r²SCAN": {"bader_charge_without_and_with_the_hole_e": [-1.23, -0.71], "species'_gain_of_bader_electrons_with_the_hole": 0.11, "correction_for_the_hole's_images_already_included_eV": 1.99}}, {"line": "C 1s", "atom": "C6", "which_is": "C in Hf(OiPr)4, bonded to 3 H and C", "atoms_like_it_with_itself": 8, "bond_lengths_ang": {"H": [1.09, 1.09, 1.09], "C": [1.52]}, "height_over_the_clean_face's_outermost_heavy_atom_ang": 1.0, "binding_energy_eV": {"r²SCAN": 289.44, "HSE06": 289.47, "PBEsol": 289.41}, "shifts": [{"from": "free Hf(OiPr)4's C bonded to 3 H and C", "eV": {"r²SCAN": -0.73, "HSE06": -0.72, "PBEsol": -0.78}, "initial-state_part_in_r²SCAN_eV": 0.06, "final-state_part_in_r²SCAN_eV": -0.79}], "in_r²SCAN": {"bader_charge_without_and_with_the_hole_e": [-0.02, -1.14], "species'_gain_of_bader_electrons_with_the_hole": 0.07, "range_of_the_like_atoms'_initial-state_shifts_from_this_one_eV": [-0.06, 0.5], "correction_for_the_hole's_images_already_included_eV": 1.9}}, {"line": "O 1s", "atom": "O7", "which_is": "surface O bonded to H and 2 Al, and to Hf of the species", "atoms_like_it_with_itself": 1, "bond_lengths_ang": {"H": [1.0], "Al": [1.86, 1.94], "species Hf": [2.39]}, "hydrogen_bonds": ["donated to O, 1.73 Å from the H"], "height_over_the_clean_face's_outermost_heavy_atom_ang": -1.3, "binding_energy_eV": {"r²SCAN": 537.12, "HSE06": 537.11, "PBEsol": 537.1}, "shifts": [{"from": "the substrate's own line", "eV": {"r²SCAN": 1.09, "HSE06": 1.12, "PBEsol": 1.05}, "initial-state_part_in_r²SCAN_eV": 0.79, "final-state_part_in_r²SCAN_eV": 0.3}], "in_r²SCAN": {"bader_charge_without_and_with_the_hole_e": [-1.57, -0.95], "correction_for_the_hole's_images_already_included_eV": 1.78}}, {"line": "Al 2p3/2", "atom": "Al8", "which_is": "surface Al bonded to 4 O, and to O of the species", "atoms_like_it_with_itself": 1, "bond_lengths_ang": {"O": [1.82, 1.86, 1.92, 1.94], "species O": [1.84]}, "height_over_the_clean_face's_outermost_heavy_atom_ang": -1.8, "binding_energy_eV": {"r²SCAN": 79.5, "HSE06": 79.47, "PBEsol": 79.21}, "shifts": [{"from": "the substrate's own line", "eV": {"r²SCAN": 0.3, "HSE06": 0.32, "PBEsol": 0.28}, "initial-state_part_in_r²SCAN_eV": 0.29, "final-state_part_in_r²SCAN_eV": 0.01}], "in_r²SCAN": {"bader_charge_without_and_with_the_hole_e": [2.52, 2.96], "correction_for_the_hole's_images_already_included_eV": 1.74}}, {"line": "O 1s", "atom": "O9", "which_is": "surface O bonded to 3 Al, and to Hf of the species", "atoms_like_it_with_itself": 1, "bond_lengths_ang": {"Al": [1.78, 1.82, 1.85], "species Hf": [2.81]}, "height_over_the_clean_face's_outermost_heavy_atom_ang": -1.9, "binding_energy_eV": {"r²SCAN": 535.74, "HSE06": 535.73, "PBEsol": 535.81}, "shifts": [{"from": "the substrate's own line", "eV": {"r²SCAN": -0.29, "HSE06": -0.26, "PBEsol": -0.23}, "initial-state_part_in_r²SCAN_eV": -0.33, "final-state_part_in_r²SCAN_eV": 0.04}], "in_r²SCAN": {"bader_charge_without_and_with_the_hole_e": [-1.63, -0.94], "correction_for_the_hole's_images_already_included_eV": 1.74}}, {"line": "O 1s", "atom": "O10", "which_is": "surface O bonded to H and Al, and to Hf of the species", "atoms_like_it_with_itself": 1, "bond_lengths_ang": {"H": [0.96], "Al": [1.75], "species Hf": [2.39]}, "height_over_the_clean_face's_outermost_heavy_atom_ang": 0.0, "binding_energy_eV": {"r²SCAN": 537.09, "HSE06": 537.07, "PBEsol": 537.03}, "shifts": [{"from": "the substrate's own line", "eV": {"r²SCAN": 1.06, "HSE06": 1.08, "PBEsol": 0.99}, "initial-state_part_in_r²SCAN_eV": 0.43, "final-state_part_in_r²SCAN_eV": 0.63}], "in_r²SCAN": {"bader_charge_without_and_with_the_hole_e": [-1.47, -0.86], "correction_for_the_hole's_images_already_included_eV": 1.85}}], "agreement_of_the_functionals": {"shifts_whose_sign_they_agree_on": 10, "shifts_whose_sign_they_disagree_on": 0, "other_shifts_within_0.1_eV_of_zero_in_one_or_more": 3, "their_mean_span": "0.07 eV, or 12% of the shifts' mean size"}, "clean_face's_top_atoms'_binding_energies_in_r²SCAN_eV": ["O bonded to H and 2 Al, 1.3 Å deep: 537.32", "O bonded to H and 2 Al, 2.4 Å deep: 537.54", "Al bonded to 5 O, 1.4 Å deep: 79.40", "Al bonded to 5 O, 3.2 Å deep: 79.84", "O bonded to H and Al, 0.0 Å deep: 536.31", "O bonded to H and Al, 0.5 Å deep: 537.19", "O bonded to H and 3 Al, 2.9 Å deep: 537.35", "Al bonded to 6 O, 2.8 Å deep: 79.67", "O bonded to 3 Al, 2.8 Å deep: 535.97", "O bonded to 3 Al, 2.8 Å deep: 536.76", "Al bonded to 4 O, 3.0 Å deep: 79.31", "O bonded to 2 Al, 2.5 Å deep: 535.84"], "structure": {"about": "In Å, with z along the outward normal. The atoms with lines are numbered, and the rest of the species and the slab's nearest atoms follow.", "cell_ang": [[14.947, 0.0, 0.0], [-0.473, 14.837, 0.0], [0.0, 0.0, 27.0]], "atoms": ["Hf1 0.00 0.00 0.00", "O2 1.54 1.55 -0.54", "C3 -2.40 -2.18 0.11", "O4 1.40 -1.16 0.80", "O5 -0.51 0.65 1.74", "C6 3.76 1.42 0.44", "O7 1.38 -0.60 -1.86", "Al8 1.60 1.26 -2.35", "O9 -0.22 1.40 -2.42", "O10 -1.88 1.38 -0.52", "C -1.95 2.30 2.73", "C -0.90 1.22 2.96", "C -1.41 0.14 3.90", "H -2.19 2.82 3.66", "H -2.88 1.85 2.35", "H -1.59 3.03 2.01", "H -0.02 1.69 3.41", "H -2.30 -0.33 3.49", "H -1.66 0.57 4.87", "H -0.65 -0.63 4.05", "C -2.11 -3.00 1.37", "C -3.58 -1.25 0.33", "O -1.25 -1.48 -0.29", "H -1.23 -3.63 1.25", "H -2.96 -3.64 1.61", "H -1.93 -2.33 2.21", "H -2.67 -2.88 -0.70", "H -3.77 -0.66 -0.57", "H -3.36 -0.57 1.16", "H -4.48 -1.81 0.59", "C 1.86 -3.34 1.70", "C 1.38 -1.92 1.98", "C 2.22 -1.24 3.05", "H 2.92 -3.35 1.44", "H 1.30 -3.78 0.87", "H 1.73 -3.98 2.58", "H 0.34 -1.99 2.35", "H 3.26 -1.18 2.72", "H 1.86 -0.23 3.23", "H 2.19 -1.80 3.99", "C 2.53 2.29 0.19", "C 1.94 2.81 1.48", "H 4.21 1.09 -0.49", "H 3.46 0.54 1.01", "H 4.50 1.97 1.02", "H 2.81 3.15 -0.44", "H 1.02 3.36 1.30", "H 2.65 3.48 1.98", "H 1.72 1.98 2.15", "H -2.42 1.57 0.24", "H 2.20 -1.02 -1.46", "Al -1.73 2.25 -2.03", "Al -0.71 0.65 -4.04", "O 1.98 3.00 -2.91", "Al 0.89 -1.45 -3.43", "O 3.41 0.94 -2.93", "H -0.94 -4.46 -0.56", "H 3.28 -2.31 -0.25", "O 1.10 0.24 -4.32", "H 6.13 2.60 -0.58", "O -2.48 0.95 -3.44", "O -2.16 -3.93 -2.95", "O -3.54 -1.29 -3.03", "O -0.33 2.86 -4.57", "H 0.78 -3.14 -1.72", "Al 3.62 2.60 -3.49", "O -0.85 -1.05 -3.35", "O 3.59 -1.97 -1.09", "O 2.84 -1.77 -3.85", "O 0.62 -3.15 -2.67", "H -2.88 0.02 -3.15", "O -0.40 -5.00 -1.13", "O -1.33 4.02 -1.53"]}, "run_times": ["the ground state of a slab in VASP, in PBEsol and then r²SCAN and then HSE06, with its answer to a field (267 atoms): 6,346 s on 16 vCPUs (Intel Xeon).", "a core hole of a slab in VASP, in PBEsol and then r²SCAN and then HSE06, 10 runs (267 atoms): 3,242 to 4,494 s each on 16 vCPUs (AMD EPYC, Intel Xeon)."]}